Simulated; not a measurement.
{"formula": "FePt6Ag", "space_group": "P4/mmm", "property": "relaxed structure and formation energy", "method": {"name": "r²SCAN", "program": "our DFT code", "known_error": "On magnetic metals in our tests, it missed measured formation enthalpies by 0.08 eV per atom and volumes by 2% on average. Its competing phases and elements may have used any of our builds. Put on one zero, their energies agreed within 0.13 meV per atom in nine of ten, but about one magnetic run in fifty ended in another state."}, "notes": ["A learned potential took the relaxation's first steps, and DFT finished it. No distortion of lower symmetry was looked for, except any that an order of spins or orbitals brings, so the crystal may be unstable against one.", "The values with spin–orbit coupling rest on a further run, with no atom moved and the spins started along c. All the others leave it out. In our tests on six compounds, our DFT code and VASP differed by 0.01 eV per atom on average in the coupling's effect on the formation energy.", "The hull is built from a list of measured and predicted phases of these elements, in the same method. Most of those were relaxed by a learned potential and then loosely by DFT, which in a few left the potential's cell as it was.", "In our tests the cohesive energies of 22 transition metals missed by 0.4 eV per atom on average, and a compound carries its elements' errors in proportion.", "The states at the Fermi level are averaged over about 0.1 eV.", "A label such as Pt1 counts that element's sites, in the structure's order.", "The formation energy is relative to ferromagnetic bcc Fe, fcc Pt and fcc Ag.", "Our list of phases has no other structure of this formula, so none was compared.", "r²SCAN puts the magnetic metals Cr, Fe and Co too low in energy beside many of their compounds, so one that has been made can seem unstable, most of all where that element is among its competing phases. In our tests, the formation energies of CoSb, Co₂P, Zr₂Co, HfCo₂, FeGe, FeSi and Cr₃Si lay about 0.1 to 0.2 eV per atom above measured ones, but those of Pt's alloys with Cr or Fe (CrPt₃, FePt, FePt₃ and Fe₃Pt) lay about as far below.", "r²SCAN can give a metal moments that are too large, or that the real one lacks, and can choose the wrong order."], "structure": {"cell": {"a": 3.937, "c": 7.815}, "sites": [["Fe", "1a", 0, 0, 0], ["Pt", "1c", 0.5, 0.5, 0], ["Pt", "1d", 0.5, 0.5, 0.5], ["Pt", "4i", 0, 0.5, 0.2393], ["Ag", "1b", 0, 0, 0.5]], "relaxed_in": "r²SCAN", "before_relaxation": {"source": "a calculated one from the Alexandria database", "space_group": "P4/mmm", "cell": {"a": 3.968, "c": 7.878}, "sites": [["Fe", "1a", 0, 0, 0], ["Pt", "1c", 0.5, 0.5, 0], ["Pt", "1d", 0.5, 0.5, 0.5], ["Pt", "4i", 0, 0.5, 0.239], ["Ag", "1b", 0, 0, 0.5]]}}, "values": {"formation_energy_eV_per_atom": -0.16, "energy_above_hull_meV_per_atom": 30, "cohesive_energy_eV_per_atom": 5.36, "band_gap_eV": 0.0, "states_at_fermi_level_per_eV_per_atom": 0.79, "unenhanced_sommerfeld_coefficient_mJ_per_K2_per_mol_of_atoms": 1.86, "density_g_per_cm3": 18.29, "volume_Å3_per_atom": 15.14, "magnetic_order": "ferromagnetic", "kind_of_order_is_decided_in_this_method": true, "net_moment_μB_per_formula_unit": 4.89, "formation_energy_with_spin_orbit_eV_per_atom": -0.138, "band_gap_with_spin_orbit_eV": 0.0, "states_at_fermi_level_with_spin_orbit_per_eV_per_atom": 0.79, "dimensions_of_bonding": 3, "is_polar": false, "nearest_neighbours_Å": {"Fe–Pt": 2.72, "Pt–Pt": 2.72, "Pt–Ag": 2.78}, "neighbours": {"Fe": "12 Pt (8 at 2.72 and 4 at 2.78 Å) [cuboctahedron]", "Pt1": "8 Pt at 2.72 Å and 4 Fe at 2.78 Å [cuboctahedron]", "Pt2": "4 Ag at 2.78 Å and 8 Pt at 2.83 Å [cuboctahedron]", "Pt3": "2 Fe at 2.72 Å, 8 Pt (2 at 2.72, 4 at 2.78 and 2 at 2.83 Å) and 2 Ag at 2.83 Å [cuboctahedron]", "Ag": "12 Pt (4 at 2.78 and 8 at 2.83 Å) [cuboctahedron]"}, "shortest_distances_of_other_pairs_Å": {"Fe–Ag": 3.91, "Fe–Fe": 3.94, "Ag–Ag": 3.94}, "lowest_mixture_of_other_formulas": [{"formula": "FePt5", "space_group": "Cmmm", "share_of_atoms": 0.75, "formation_energy_eV_per_atom": -0.225, "structure_is_from": "OQMD"}, {"formula": "PtAg", "space_group": "R-3m", "share_of_atoms": 0.25, "formation_energy_eV_per_atom": -0.082, "structure_is_from": "the Materials Project"}], "energy_above_that_mixture_meV_per_atom": 30}, "run_times": {"relaxation_and_ground_state": ["The learned potential PET-OMat, first guess at the structure, which DFT may not use (8 atoms): 11 s on 4 vCPUs (AMD EPYC).", "Our DFT code, r²SCAN single point, 10 runs: from 8 s (8 atoms, 64 k-points, spin-polarised) to 34 s (8 atoms, 810 k-points, spin-polarised) on 4 vCPUs (AMD EPYC), summing to 3.2 min.", "Our DFT code, r²SCAN single point, 5 runs (spin-polarised): from 11 s (16 atoms, 150 k-points, light settings) to 55 s (32 atoms, 196 k-points) on 16 vCPUs (AMD EPYC), summing to 2.2 min.", "Our DFT code, r²SCAN relaxation, 2 runs (spin-polarised, 4 steps): 9 s (8 atoms, 294 k-points) and 90 s (32 atoms, 196 k-points) on 16 vCPUs (AMD EPYC).", "Our DFT code, r²SCAN single point with band energies (8 atoms, 810 k-points, bands at 186 k-points, spin-polarised): 18 s on 16 vCPUs (AMD EPYC).", "Our DFT code, r²SCAN single point with density of states (8 atoms, 144 k-points, 1,152-point k-mesh for the density of states, spin-polarised): 25 s on 4 vCPUs (AMD EPYC).", "Our DFT code, r²SCAN+SOC single point with density of states (8 atoms, 144 k-points, 1,152-point k-mesh for the density of states): 26 s on 16 vCPUs (AMD EPYC).", "Together these used 89 vCPU-minutes."]}}